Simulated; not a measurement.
{"formula": "YSc4S4", "space_group": "C2/m", "property": "electric field gradients and quadrupole couplings", "method": {"name": "r²SCAN", "program": "dft", "known_error": "In our tests on 74 crystals, 83 quadrupole couplings of various elements lay typically 10% from the measured ones, and within 25% four times in five, though small ones can be far off."}, "notes": ["The gradients are for atoms at rest. Vzz is the tensor's principal value of largest size. A coupling is the size of eQVzz/h, for the isotope's tabulated quadrupole moment Q (Stone, IAEA, INDC(NDS)-0833, 2021). A site's number counts its element's sites in the structure's order."], "caution": "Some of these results are doubtful; see the notes after them.", "values": {"sites": {"Y": {"Vzz_1e21_V_per_m2": -1.75, "asymmetry": 0.33}, "Sc1": {"Vzz_1e21_V_per_m2": 0.91, "asymmetry": 0.26, "Vzz_axis": "towards a neighbouring S", "isotope": "45Sc", "quadrupole_coupling_size_MHz": 4.82, "highest_NQR_line_MHz": 1.03}, "Sc2": {"Vzz_1e21_V_per_m2": -1.6, "asymmetry": 0.53, "Vzz_axis": "towards a neighbouring S", "isotope": "45Sc", "quadrupole_coupling_size_MHz": 8.51, "highest_NQR_line_MHz": 1.77}, "S1": {"Vzz_1e21_V_per_m2": -1.04, "asymmetry": 0.08, "isotope": "33S", "quadrupole_coupling_size_MHz": 1.75, "highest_NQR_line_MHz": 0.876}, "S2": {"Vzz_1e21_V_per_m2": 0.8, "asymmetry": 0.22, "isotope": "33S", "quadrupole_coupling_size_MHz": 1.35, "highest_NQR_line_MHz": 0.681}}}, "structure": {"cell": {"a": 12.288, "b": 3.695, "c": 9.003, "beta": 119.58}, "sites": [["Y", "2a", 0, 0, 0], ["Sc", "4i", 0.2073, 0, 0.8003], ["Sc", "4i", 0.4008, 0, 0.6024], ["S", "4i", 0.2038, 0, 0.3115], ["S", "4i", 0.3945, 0, 0.1094]], "relaxed_in": "r²SCAN", "starting_structure": "a calculated one from the Alexandria database"}, "ground_state": {"method": "r²SCAN", "program": "dft", "energy_above_hull_meV_per_atom": 39, "magnetic_order": "none"}, "notes_on_the_results": {"notes": ["At Y, S1 and S2, a coarser mesh of k-points may change the gradient by up to a quarter, or by 0.04 × 10²¹ V/m² where it is small."]}, "run_times": {"this_property": ["r²SCAN single point with electric field gradients, 2 runs (9 atoms): 12 s (1,152 k-points) and 21 s (2,400 k-points) on 16 vCPUs (AMD EPYC)."]}}